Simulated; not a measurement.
{"title": "A matched pair for the selective deposition of Ru: Ru(EtCp)₂, with hexyne as the inhibitor, on TaN(100) and on SiOCH", "precursor": "Ru(EtCp)₂ [bis(ethylcyclopentadienyl)ruthenium]", "inhibitor": "hexyne [3-hexyne]", "co-reactant": "H₂ [hydrogen]", "series": ["Selective deposition: Ru(EtCp)₂ [bis(ethylcyclopentadienyl)ruthenium], after hexyne [3-hexyne], on two surfaces. The first is each member in turn, and the second is methylated amorphous SiO₂ (a model of SiOCH), with 2.8 Si–CH₃ and 1.4 OH per nm²", "Selective deposition: Ru(EtCp)₂ [bis(ethylcyclopentadienyl)ruthenium], after each inhibitor, on two surfaces. The first is bare cubic TaN(100), distorted, and the second is methylated amorphous SiO₂ (a model of SiOCH), with 2.8 Si–CH₃ and 1.4 OH per nm²"], "method": "Plane-wave PAW DFT, on periodic slabs. Learned potentials quenched any glass and proposed the poses and paths, and r²SCAN+rVV10 refined the lowest, so it gives the structures, bond lengths and charges. The other functionals' energies are single points on those structures, with hybrids only where the slab has a gap. A lower pose or path may exist, and only a few sorts of first reaction were searched. On a layer those were up to three sorts at what is left of the surface, and one attack on the inhibitor.", "known_errors": "Such calculations failed our test of whether they predict a measured selectivity. A kinetic rule, which we fixed beforehand, turned their energies into a call of growth on one surface, on the other, or with no selectivity. It was right for 22 of 50 published cases (44%), where always saying “no selectivity” is right for 25. Of the 25 selective cases it got 6 and had 3 backwards, and it called 9 of the other 25 selective. Where all the functionals agreed it was right for 19 of 38. On 24 further cases it got 11, as does that same guess. This tests the slabs, the energies and that rule together, and says nothing of any one energy's accuracy. The simpler comparisons of rates that are given here weren't tested themselves, and neither they nor the methods' agreement should be read as a forecast of whether or where a film grows. Each surface is one small, ideal patch, which is taken to stay as it is. A rate is that of the most reactive site that was found, however scarce, so a face with few such sites can seem as reactive as one with many. Steps, grain boundaries, dirt, later reactions, the precursor's decomposition in the gas and the growth of nuclei are left out, so a ratio of first steps' rates isn't a film's selectivity. This method's transition states missed our check against measurements: r²SCAN+rVV10 put 18 of 19, mostly of small molecules on silicon and metals, lower against the gas than experiments do, and was off by 0.38 eV on average (76% of their mean size, or 3.7 decades in a rate at 250 °C), and rev-vdW-DF2 by 0.30 eV (59%). A second check judged r²SCAN+rVV10's mean errors by pass marks that we fixed beforehand. Its measurements are mostly of small molecules, and its desorptions mostly of weakly bound ones, near 200 K. The 55 free-energy barriers to desorption from metals were 22% off, mostly too high, which passes, but is no better than guessing one value for all (rev-vdW-DF2 was 30% off, mostly too low, and misses). Without Au and Ag r²SCAN+rVV10's error is 32%, which would miss. The 31 on bare oxides and graphite were 18% off, which passes (rev-vdW-DF2 was 29% off, and misses). The 20 prefactors of desorption were 1.5 decades off, mostly too high, which only just passes, but is no better than guessing one value for all. The 16 free-energy barriers to a first reaction on metals were 26% off, mostly too low, which misses (rev-vdW-DF2 was 26% off, mostly too low, and misses). The 14 free-energy barriers to a layer's decomposition on metals were 51% off, mostly too high, which misses, and is no better than guessing one value for all (rev-vdW-DF2 was 50% off, and misses). The worst was four times too high, in a perfect layer that left its fragments no free site, and 3 more layers gave no value. The 10 chances that a precursor reacts at a collision were 4.2 decades off, too high in 8, which misses, and is no better than guessing one value for all (rev-vdW-DF2 was 4.0 decades off, too high in 8, and misses). About half of those references are our estimates from the dose that saturates a face, whereas the calculation is for its best site. The 12 chances that H₂ or CH₄ reacts at a collision with a metal were 1.6 decades off, too high in 12, which passes (rev-vdW-DF2 was 1.0 decades off, too high in 10, and passes). The 43 full layers' densities were 27% off, which misses. On metals the outcome was right for 42 of 43 molecules that react on heating, and 18 of 27 that leave whole, which misses. Another 5 of its slowest cases hadn't ended. No rate was checked for a precursor of Mo, Ru or Hf, on a native oxide, or for any precursor on a layer. The TaN(100) slab isn't in its lowest form. The values here count from the slab as it was prepared, unless they say otherwise. We didn't test whether a state has taken a lower form. Our TaN(100) has only three planes, which may be too few. The SiOCH slab may not be in its lowest form. ", "definitions": "Energies are electronic ones, in eV, with no zero-point term. A binding energy, a top and a reaction energy count from the surface and the molecule apart, and are negative where they lie lower. A reaction's top is its highest saddle, or what stands in for one, and its products may lie higher still. Its barrier is that top above the whole molecule's bound state, as it's given. No barrier was searched between that state and the gas or a path's start, so the desorption barrier is taken as the binding's size. A reaction's values are those of the site where its path was followed, and its product may lie lower at another. A table of the fastest reaction's rates takes each method's own fastest at each temperature. But on a layer each reaction's way in from the gas was followed too, and gives the top where it's the harder step. A layer's loss counts from the intact layer, with any co-reactant apart. It's that of one of the better-held molecules, so a weaker one may go sooner, and the last ones later. A method that has no value for it is given r²SCAN+rVV10's in the fates. Those and the uptakes are a freshly dosed layer's, before any co-reactant. A star marks what is bound to the surface, and ·H a molecule or ligand that has taken up a hydrogen.", "rates": {"about": "Rates are by transition-state theory, from each named method's energies on r²SCAN+rVV10's structures, with a value for each temperature. The spread is the range of the methods' logarithms. rev-vdW-DF2 and optB88-vdW are close kin, so their agreement shows little. Gases are ideal, with their translation, rigid rotation, symmetry number and spin. Calculated vibrations are r²SCAN+rVV10's harmonic ones, of the whole molecule and of the surface's light atoms that it engages. A small imaginary one counts as real, and any under 50 cm⁻¹ is raised to that. Estimated vibrations come from a rule of ours, which turns a gas's rigid motions into soft vibrations and is fitted to calculated ones, so their prefactors are only typical ones. On 919 calculated states, most of them outside that fit, it misses the free energy's thermal part by 12% on average (about 13-fold in a rate at 280 °C), and by far more with bulky ligands, so it's shifted to match a like calculated state where there is one. For a bulky precursor that is bonded or reacting on an insulator's layer, that shift instead comes from fits of ours to how tightly its structure is held, made on about 4,000 calculated states. With each face left out in turn, they miss those states' thermal part by 5% on average (about threefold in a rate at 250 °C). They're less sure in the most crowded states, and at a top that is no saddle. On a conductor's layer the same fits are used, and are less sure, since they were made on insulators. They're corrected there by half of their mean miss on the clean face, for that precursor or else for others. Every site is taken to cover 0.2 nm², to match the calculated one, to ignore its neighbours and to trap each molecule that strikes it while it's empty. Desorption follows from that by detailed balance. “At once” marks a constant over kT/h, about 10¹³ s⁻¹, where this theory fails and no spread is given. A reaction's rate is how fast an unreacted site is converted for good, if that were its only reaction. A product can fall back until its by-product leaves, or until a further step uses it up, which is assumed to take a second. Only the time that a site spends unreacted is counted, so a rate can exceed that step's. A layer's group that leaves as a molecule counts as lost only once it's in the gas. An H atom that splits off an arriving molecule on a metal is assumed not to return. The rate includes the wait for a molecule, so it can't exceed the collisions, and methods that all reach that limit may still differ on the barrier. Tunnelling, other conformers and a weakly bound molecule's free gliding are left out, so the spread isn't the whole error. These are single steps on an ideal face, and not rates of growth.", "celsius": [150, 250, 350], "pressures_Pa": {"precursor": 10, "inhibitor": 100, "co-reactant": 100}}, "surfaces": {"TaN(100)": {"is": "bare cubic TaN(100), distorted", "note": "Real cubic TaN has vacancies. This perfect, thin slab distorts, which lifts one top N in four and lowers the energy by about 0.17 eV for each top Ta. That pattern is this cell's, not a measured one, and an adsorbate can change it.", "work_function_eV": {"r²SCAN+rVV10": 3.34}}, "SiOCH": {"is": "methylated amorphous SiO₂ (a model of SiOCH), with 2.8 Si–CH₃ and 1.4 OH per nm²", "note": "This is one patch of 1.5 nm² of one glass, whose sites differ from each other and from other patches'. It has strained small rings, and hollows about 5 Å deep. Its methyls are all on top, where a real low-k film also has them inside, and often pores.", "slab's_band_edges_from_the_vacuum_eV": {"r²SCAN+rVV10": {"highest_filled": -7.73, "lowest_empty": -1.43}, "HSE06-D3(BJ)": {"highest_filled": -8.57, "lowest_empty": -1.24}}}}, "precursor_on_the_clean_surfaces": {"TaN(100)": {"cell": "1.54 nm², 96 atoms before the gas, 3×3 k-points and 510 eV", "doubts": ["Some of these results are doubtful; see the notes after them."], "whole_molecule": {"shortest_distances_Å": {"its H to the face's Ta": 2.38}, "bader_charge_of_the_bound_molecule_e": -0.04, "binding_energy_eV": {"r²SCAN+rVV10": -1.19, "rev-vdW-DF2": -0.9, "optB88-vdW": -1.09, "spread": "0.29 eV (24%)"}, "vibrations": "calculated", "desorption": {"log10_prefactor_per_second_at_250_C": 17.5, "log10_rate_constant_per_second": {"r²SCAN+rVV10": [4.3, 6.8, 8.5], "rev-vdW-DF2": [7.7, 9.6, 10.9], "optB88-vdW": [5.4, 7.8, 9.3], "spread": [3.4, 2.8, 2.4]}}}, "fastest_reaction_by_r²SCAN+rVV10_at_250_C": {"equation": "Ru(EtCp)₂ → Ru(EtCp)* + EtCp*", "doubts": ["Some of these results are doubtful; see the notes after them."], "sort": "scission of its Ru–EtCp bond", "lengths_at_its_top_Å": {"Ru–C, parting": 2.4}, "bader_charge_of_the_gas's_atoms_at_its_end_e": -1.03, "barrier_eV": {"rev-vdW-DF2": 0.94, "optB88-vdW": 0.84}, "vibrations": "calculated", "log10_prefactor_per_second_at_250_C": 12.4, "notes_on_the_results": {"doubts": ["One of its bonds parts where no saddle was located, so its saddle is that of another stage.", "Its reaction energy is that of a lower form of the product, to which no way was calculated."]}}, "log10_rate_of_the_fastest_reaction_per_site_per_second": {"rev-vdW-DF2": [-2.0, -1.7], "optB88-vdW": [0.9, 0.6]}, "other_reactions": [{"equation": "Ru(EtCp)₂ → C₁₄H₁₇Ru* + H*, by C–H scission, on the face's metal atoms", "doubts": ["Some of these results are doubtful; see the notes after them."], "notes_on_the_results": {"doubts": ["Its reaction energy is that of a lower form of the product, to which no way was calculated."]}}, {"equation": "Ru(EtCp)₂ → C₁₄H₁₇Ru* + H*, by C–H scission, with the H going to the face's N", "notes_on_the_results": {"doubts": ["At 250 °C its product mostly falls back."]}}], "notes_on_the_results": {"doubts": ["The single point of the bound molecule has a force of 0.10 eV/Å, where the run that made its structure had 0.02. That run had no spin, and the single point has moments."]}}, "SiOCH": {"cell": "1.45 nm², 109 atoms before the gas, 1×1 k-points and 540 eV", "whole_molecule": {"shortest_distances_Å": {"its C to the face's H": 2.1}, "bader_charge_of_the_bound_molecule_e": 0.03, "binding_energy_eV": {"r²SCAN+rVV10": -0.84, "rev-vdW-DF2": -0.77, "optB88-vdW": -1.1, "HSE06-D3(BJ)": -0.97, "ωB97M-V": -0.9, "spread": "0.33 eV (39%)"}, "vibrations": "calculated", "desorption": {"log10_prefactor_per_second_at_250_C": 17.3, "log10_rate_constant_per_second": {"r²SCAN+rVV10": [8.6, 10.3, 11.4], "rev-vdW-DF2": [9.3, 10.9, 11.9], "optB88-vdW": [5.5, 7.8, 9.3], "HSE06-D3(BJ)": [7.0, 9.0, 10.3], "ωB97M-V": [7.8, 9.6, 10.8], "spread": [3.8, 3.1, 2.6]}}}, "fastest_reaction_by_r²SCAN+rVV10_at_250_C": {"equation": "O–H* + Ru(EtCp)₂ → O–Ru(EtCp)* + EtCpH", "doubts": ["Some of these results are doubtful; see the notes after them."], "sort": "exchange of its EtCp with the face's O–H", "lengths_at_its_top_Å": {"O–H, parting": 1.24, "H–C, forming": 1.35, "Ru–O, forming": 2.17}, "barrier_eV": {"r²SCAN+rVV10": 2.02, "rev-vdW-DF2": 1.98, "optB88-vdW": 1.91, "HSE06-D3(BJ)": 2.21, "ωB97M-V": 2.35, "spread": "0.44 eV (22%)"}, "reaction_energy_with_the_by_product_in_the_gas_eV": {"r²SCAN+rVV10": 1.98, "rev-vdW-DF2": 1.89, "optB88-vdW": 1.57, "HSE06-D3(BJ)": 1.96, "ωB97M-V": 2.02, "spread": "0.45 eV (23%)"}, "desorption_barrier_of_the_by_product_eV": {"r²SCAN+rVV10": 1.73, "rev-vdW-DF2": 1.62, "optB88-vdW": 1.71, "HSE06-D3(BJ)": 1.57, "ωB97M-V": 1.57, "spread": "0.16 eV (9%)"}, "vibrations": "calculated", "log10_prefactor_per_second_at_250_C": 12.2, "notes_on_the_results": {"doubts": ["A stretch of its way has no located saddle, and a higher one may lie there."]}}, "log10_rate_of_the_fastest_reaction_per_site_per_second": {"r²SCAN+rVV10": [-18.6, -14.5, -11.5], "rev-vdW-DF2": [-17.8, -13.6, -10.9], "optB88-vdW": [-13.9, -10.6, -8.3], "HSE06-D3(BJ)": [-18.7, -14.3, -11.4], "ωB97M-V": [-19.5, -15.1]}}}, "inhibitor_on_the_clean_surfaces": {"TaN(100)": {"cell": "1.54 nm², 96 atoms before the gas, 3×3 k-points and 510 eV", "doubts": ["Some of these results are doubtful; see the notes after them."], "whole_molecule": {"shortest_distances_Å": {"its C to the face's Ta": 2.06}, "its_most_stretched_bond": "C–C, by 10%", "bader_charge_of_the_bound_molecule_e": -0.75, "binding_energy_eV": {"r²SCAN+rVV10": -2.47, "rev-vdW-DF2": -2.07, "optB88-vdW": -2.24, "spread": "0.40 eV (16%)"}, "vibrations": "calculated", "desorption": {"log10_prefactor_per_second_at_250_C": 18.2, "log10_rate_constant_per_second": {"r²SCAN+rVV10": [-10.6, -5.0, -1.3], "rev-vdW-DF2": [-5.8, -1.2, 1.9], "optB88-vdW": [-7.8, -2.8, 0.6], "spread": [4.8, 3.8, 3.2]}}}, "fastest_reaction_by_r²SCAN+rVV10_at_250_C": {"equation": "hexyne → C₆H₉* + H*, by C–H scission, on the face's metal atoms", "sort": "scission of one of its C–H bonds on the face's metal atoms", "lengths_at_its_top_Å": {"C–H, parting": 1.52}, "bader_charge_of_the_gas's_atoms_at_its_end_e": -1.6, "barrier_eV": {"r²SCAN+rVV10": 1.11, "rev-vdW-DF2": 1.16, "optB88-vdW": 1.21, "spread": "0.10 eV (9%)"}, "top_eV": {"r²SCAN+rVV10": -1.36, "rev-vdW-DF2": -0.9, "optB88-vdW": -1.03, "spread": "0.46 eV (34%)"}, "reaction_energy_eV": {"r²SCAN+rVV10": -3.01, "rev-vdW-DF2": -2.48, "optB88-vdW": -2.68, "spread": "0.53 eV (18%)"}, "vibrations": "calculated", "log10_prefactor_per_second_at_250_C": 11.9}, "log10_rate_of_the_fastest_reaction_per_site_per_second": {"r²SCAN+rVV10": [0.3, 2.5, 4.0], "rev-vdW-DF2": [-0.3, 2.0, 3.6], "optB88-vdW": [-0.8, 1.6, 3.3], "spread": [1.1, 0.9, 0.7]}, "other_reactions": [{"equation": "hexyne → C₆H₁₀*, with new covalent bonds", "doubts": ["Some of these results are doubtful; see the notes after them."], "r²SCAN+rVV10": {"reaction_energy_eV": -2.34}, "notes_on_the_results": {"doubts": ["At 250 °C its product mostly falls back.", "Its reaction energy is that of a lower form of the product, to which no way was calculated."]}}, {"equation": "hexyne → C₆H₉* + H*, by C–H scission, with the H going to the face's N", "r²SCAN+rVV10": {"top_eV": -1.04, "reaction_energy_eV": -2.27}, "notes_on_the_results": {"doubts": ["At 250 °C its product mostly falls back."]}}], "notes_on_the_results": {"doubts": ["The single point of the bound molecule has a force of 0.14 eV/Å, where the run that made its structure had 0.03. That run had no spin, and the single point has moments."]}}}, "inhibitor_layers": {"TaN(100)": {"form": "a layer of C₆H₉ from hexyne, held by C–Ta bonds (hexyne → C₆H₉* + ½ H₂)", "doubts": ["Some of these results are doubtful; see the notes after them."], "molecules_in_the_cell": 5, "molecules_per_nm2": 3.2, "height_Å": 4.8, "bonds_to_the_face": {"C–Ta": {"for_each_molecule": 3.0, "mean_Å": 2.12}}, "share_of_the_face_hidden_from_above": 0.98, "widest_opening_from_above_Å": 0.7, "widest_opening_with_one_missing_Å": 4.1, "energy_of_adding_the_first_eV": {"r²SCAN+rVV10": -2.4, "rev-vdW-DF2": -2.0, "optB88-vdW": -2.19, "spread": "0.40 eV (17%)"}, "notes_on_the_results": {"doubts": ["The program warned of the clean slab (uncompensated moments).", "The single point of the cell with 3 molecules lies 0.06 eV below its relaxation's last energy, so the two are in unlike electronic states.", "The program warned of the cell with 5 molecules (changed order)."]}}, "SiOCH": {"no_layer": "No layer was built, since by r²SCAN+rVV10 the whole molecule leaves within a second even at 100 °C, and no reaction that was found would leave a lasting product within an hour at 1 kPa and up to 400 °C."}}, "precursor_on_a_full_layer": {"TaN(100)": {"cell": "1.54 nm², with 171 atoms in the slab and its layer, 3×3 k-points and a cutoff of 510 eV", "not_searched": ["No attack on the inhibitor was searched, since none of the usual sorts suits it and this precursor.", "The clean face's reaction Ru(EtCp)₂ → C₁₄H₁₇Ru* + H*, by C–H scission, with the H going to the face's N wasn't searched here."], "whole_molecule": {"shortest_distances_Å": {"its H to an inhibitor's H": 2.03}, "height_of_its_Ru_above_the_undisturbed_layer's_highest_heavy_atom_Å": 2.0, "bader_charge_of_the_bound_molecule_e": 0.01, "binding_energy_eV": {"r²SCAN+rVV10": -0.81, "rev-vdW-DF2": -0.7, "optB88-vdW": -0.98, "spread": "0.28 eV (35%)"}, "vibrations": "estimated", "desorption": {"log10_prefactor_per_second_at_250_C": 18.2, "log10_rate_constant_per_second": {"r²SCAN+rVV10": [9.9, 11.5, 12.6], "rev-vdW-DF2": [11.2, 12.6, "at once"], "optB88-vdW": [7.9, 9.9, 11.2], "spread": [3.3, 2.7, null]}}}, "fastest_reaction_by_r²SCAN+rVV10_at_250_C": {"equation": "Ru(EtCp)₂ → C₁₄H₁₇Ru* + H*, by C–H scission, on the face's metal atoms", "doubts": ["Its way in between the inhibitors wasn't followed all the way from the gas, and may have a higher point."], "sort": "scission of one of its C–H bonds on the face's metal atoms", "lengths_at_its_top_Å": {"C–H, parting": 1.63}, "barrier_eV": {"r²SCAN+rVV10": 2.61, "rev-vdW-DF2": 2.81, "optB88-vdW": 2.86, "spread": "0.25 eV (10%)"}, "top_eV": {"rev-vdW-DF2": 2.11, "optB88-vdW": 1.88}, "reaction_energy_eV": {"r²SCAN+rVV10": 0.52, "rev-vdW-DF2": 0.87, "optB88-vdW": 0.6, "spread": "0.35 eV (67%)"}, "vibrations": "estimated", "log10_prefactor_per_second_at_250_C": 11.6}, "log10_rate_of_the_fastest_reaction_per_site_per_second": {"r²SCAN+rVV10": [-23.4, -19.4], "rev-vdW-DF2": [-27.0, -22.4, -19.2], "optB88-vdW": [-24.3, -20.2, -17.4]}}}, "precursor_on_a_layer_with_one_molecule_missing": {"TaN(100)": {"cell": "1.54 nm², with 156 atoms in the slab and its layer, 3×3 k-points and a cutoff of 510 eV", "not_searched": ["No attack on the inhibitor was searched, since none of the usual sorts suits it and this precursor.", "The clean face's reaction Ru(EtCp)₂ → C₁₄H₁₇Ru* + H*, by C–H scission, with the H going to the face's N wasn't searched here.", "The products of scission of its Ru–EtCp bond didn't keep their bonds as DFT relaxed them."], "whole_molecule": {"shortest_distances_Å": {"its H to the face's Ta": 2.67}, "height_of_its_Ru_above_the_undisturbed_layer's_highest_heavy_atom_Å": 0.2, "bader_charge_of_the_bound_molecule_e": -0.01, "binding_energy_eV": {"r²SCAN+rVV10": -1.08, "rev-vdW-DF2": -0.87, "optB88-vdW": -1.19, "spread": "0.32 eV (30%)"}, "vibrations": "estimated", "desorption": {"log10_prefactor_per_second_at_250_C": 18.2, "log10_rate_constant_per_second": {"r²SCAN+rVV10": [6.7, 9.0, 10.4], "rev-vdW-DF2": [9.2, 11.0, 12.1], "optB88-vdW": [5.4, 7.9, 9.5], "spread": [3.8, 3.1, 2.6]}}}, "fastest_reaction_by_r²SCAN+rVV10_at_250_C": {"equation": "Ru(EtCp)₂ → C₁₄H₁₇Ru* + H*, by C–H scission, on the face's metal atoms", "doubts": ["Some of these results are doubtful; see the notes after them."], "sort": "scission of one of its C–H bonds on the face's metal atoms", "lengths_at_its_top_Å": {"C–H, parting": 1.51}, "barrier_eV": {"r²SCAN+rVV10": 1.38, "rev-vdW-DF2": 1.44, "optB88-vdW": 1.47, "spread": "0.09 eV (7%)"}, "top_eV": {"r²SCAN+rVV10": 0.3, "rev-vdW-DF2": 0.57, "optB88-vdW": 0.28, "spread": "0.29 eV (97%)"}, "reaction_energy_eV": {"r²SCAN+rVV10": -1.12, "rev-vdW-DF2": -0.78, "optB88-vdW": -1.16, "spread": "0.38 eV (34%)"}, "vibrations": "estimated", "log10_prefactor_per_second_at_250_C": 11.7, "notes_on_the_results": {"doubts": ["Its saddle wasn't followed down to the reactants and the products."]}}, "log10_rate_of_the_fastest_reaction_per_site_per_second": {"r²SCAN+rVV10": [-5.4, -4.9, -4.5], "rev-vdW-DF2": [-8.7, -7.5, -6.7], "optB88-vdW": [-5.2, -4.7, -4.4], "spread": [3.5, 2.8, 2.3]}}}, "comparison": {"about": "These are calculated steps on ideal slabs, and no forecast of whether or where a film grows, even where the methods agree. A rule that we built on such steps called 22 of 50 published cases of selective deposition rightly (44%), where always saying “no selectivity” gets 25. What follows comes from the same states as the rates above. The precursor's uptake is how often an empty site gains it for at least a second. Where the bound molecule stays that long, every collision is assumed to count, less any that a calculated saddle before that state turns back. Otherwise it's the collisions times the chance of its likeliest reaction that leaves its central atom there. It has a range where a product can fall back or carry that atom off, or where the whole molecule, if it ignored its neighbours, would fill most sites but leaves within a second, as the further step that uses that state up takes a second or no time. Where r²SCAN+rVV10 has a by-product leave within that second, its calculated exit is the further step, and gives no range. By our own criterion the inhibitor stays where a lone molecule takes the layer's form within 100 s at 100 Pa, and then can't return to the gas within a second. A form that loses an H to a metal, or an acidic one to a bare metallic nitride's N or a metal's adsorbed O (whose hop to the metal is assumed), stays instead unless it's over 0.2 eV uphill in free energy, with that H adsorbed or gone as H₂ at 0.1 Pa, and always where we lack the H's energy. The layer is then taken to be complete, unless heat removes one of its molecules, or takes one over the top of a scission on a metal (other than a β hydrogen's), within a second, which may only thin it, and the precursor then has no rate. Nor has it where a form that wouldn't last crosses such a top, or loses one of two fragments other than H, sooner than it returns to the gas. Otherwise, where no form stays the surface is taken to be clean, though a few molecules may still break there, and where only another form does, whose layer wasn't calculated, the precursor has no rate. A layer is full by our own cut-off on what a further molecule gains, and a missing molecule's site is as it was before the inhibitor came. Further bonds, cross-links and reactions of a molecule's leftover ligands are left out, and only a few sorts of loss were searched. A form that has given off a by-product is assumed not to return, though on a hydroxylated oxide it might, by taking a neighbouring OH's proton.", "the_inhibitor's_fate": {"TaN(100)": {"note": "These leave out its decomposition, which has no calculated rate.", "r²SCAN+rVV10": ["stays unless it decomposes", "stays unless it decomposes", "stays unless it decomposes"], "rev-vdW-DF2": ["stays unless it decomposes", "stays unless it decomposes", "stays unless it decomposes"], "optB88-vdW": ["stays unless it decomposes", "stays unless it decomposes", "stays unless it decomposes"]}, "SiOCH": {"r²SCAN+rVV10": ["reacts too slowly to stay", "reacts too slowly to stay", "reacts too slowly to stay"], "rev-vdW-DF2": ["reacts too slowly to stay", "reacts too slowly to stay", "reacts too slowly to stay"], "optB88-vdW": ["reacts too slowly to stay", "reacts too slowly to stay", "reacts too slowly to stay"], "HSE06-D3(BJ)": ["reacts too slowly to stay", "reacts too slowly to stay", "reacts too slowly to stay"], "ωB97M-V": ["reacts too slowly to stay", "reacts too slowly to stay", "reacts too slowly to stay"]}}, "log10_of_the_precursor's_uptake_on_TaN(100)_over_that_on_SiOCH": {"without the inhibitor": {"r²SCAN+rVV10": ["16.7 to 20.6"], "rev-vdW-DF2": ["12.9 to 15.9", 11.8, 9.2], "optB88-vdW": ["11.7 to 15.4", 11.5, 8.9]}}, "at_250_C": {"the inhibitor": "By r²SCAN+rVV10, on TaN(100) the inhibitor stays unless it decomposes, and on SiOCH it reacts too slowly to stay. On TaN(100) no rate is given for the layer's loss by heat or H₂.", "without the inhibitor": "By r²SCAN+rVV10, on TaN(100) the precursor is taken up by reacting (Ru(EtCp)₂ → Ru(EtCp)* + EtCp*), at about 10^1 s⁻¹. On TaN(100) part of that reaction's way has no calculated top, so the rate may be too high. On SiOCH the precursor is taken up by reacting (O–H* + Ru(EtCp)₂ → O–Ru(EtCp)* + EtCpH), at under 10^-10 s⁻¹. On SiOCH part of that reaction's way has no calculated top, so the rate may be too high. Its calculated uptake is at least tenfold faster on TaN(100) by all 3 methods."}}, "run_times": {"about": "Measured hours of all the calculations that this pair draws on, most of which other records share. A card is a GPU.", "programs": ["dft", "dft", "PET-MAD-S 1.6.0", "dft-python", "simple-dftd3 1.7"], "r²SCAN+rVV10": {"core_hours": 6712.58, "card_hours": 0.04}, "rev-vdW-DF2": {"core_hours": 314.91}, "optB88-vdW": {"core_hours": 329.68}, "HSE06-D3(BJ)": {"core_hours": 0.17, "card_hours": 0.06}, "ωB97M-V": {"core_hours": 0.42, "card_hours": 0.14}, "searches, and other runs": {"core_hours": 1305.24, "card_hours": 0.18}}}